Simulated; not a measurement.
{"formula": "Ti2Ag", "space_group": "I4/mmm", "property": "surface energy and work function", "of": {"face": "(1 0 3)", "termination": "Ti2Ag, with Ti2Ag at 2.36 Å beneath it as cut"}, "method": {"name": "r²SCAN on a slab", "program": "dft", "known_error": "In our r²SCAN tests, work functions were 0.2 eV too low on average and up to 0.7 (37 faces of 16 crystals), and five elements' mean surface energies within 21% of measurement; compounds' are untested."}, "notes": ["The surface stress is rough: in our test on one face of a metal, it went from 0.8 to 1.9 N/m with the mesh and the thickness.", "The slab is bare and stoichiometric. A learned potential (PET-OMat) chose its cut and starting positions, from which r²SCAN relaxed it. A reconstruction may have been missed, and no other thickness was tried."], "values": {"surface_energy_J_per_m2": 1.87, "work_function_eV": 4.24, "tensile_surface_stress_averaged_over_directions_N_per_m": 1.6, "outer_atoms_move_out_from_slab_middle_A": {"Ti": -0.05, "Ag": -0.03}}, "structure": {"cell": {"a": 2.936, "c": 11.888}, "sites": [["Ti", "4e", 0, 0, 0.3284], ["Ag", "2a", 0, 0, 0]], "relaxed_in": "r²SCAN", "starting_structure": "a calculated one from the Materials Project", "slab": {"atoms": 21, "thickness_A": 16.5, "surface_cell": {"a": 2.94, "b": 7.54, "gamma": 101.2}}}, "ground_state": {"method": "r²SCAN", "program": "dft", "energy_above_hull_meV_per_atom": 0, "magnetic_order": "none"}, "notes_on_the_results": {"notes": ["The cut breaks 18.4 Ti–Ag (2.91 Å), 18.4 Ti–Ti (2.79 to 2.94 Å) and 4.6 Ag–Ag (2.94 Å) bonds per nm², for the two new faces together."]}, "run_times": {"this_property": ["The learned potential PET-OMat, first guess at the structure, which DFT may not use (3 atoms): 8 s on 4 vCPUs (AMD EPYC).", "The learned potential PET-OMat, screening and relaxations of candidate slabs, 3 runs (at most 112 atoms): from 23 s (1 face) to 74 s (13 faces) on 16 vCPUs (Intel Xeon), summing to 2.1 min.", "r²SCAN relaxation in a fixed cell, 4 runs (cell with vacuum): from 43 s (9 atoms, 169 k-points, 4 steps) to 5.9 min (36 atoms, 39 k-points, 4 steps) on 16 vCPUs (AMD EPYC), summing to 12 min.", "r²SCAN single point, 5 runs: from 42 s (3 atoms, 3,971 k-points) to 78 s (3 atoms, 4,256 k-points) on 4 vCPUs (Intel Xeon), summing to 5.3 min.", "r²SCAN single point, 3 runs (cell with vacuum): from 70 s (36 atoms, 95 k-points) to 2.2 min (18 atoms, 171 k-points) on 16 vCPUs, summing to 4.9 min.", "Together these used 5.4 vCPU-hours.", "These runs were for 4 cuts of its faces together."]}}